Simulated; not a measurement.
{"formula": "LiSrScCl6", "space_group": "P-31c", "property": "band gap", "method": {"name": "HSE06, without phonons or spin–orbit coupling, but for the values that name the coupling", "program": "dft"}, "notes": ["HSE06's band edges were sought on its k-mesh, at points where the ground state's bands lie at or near their edges, and where its own levels pointed to a narrower gap. So a place that symmetry doesn't fix is usually taken from those bands, and is only rough.", "Coordinates of k are in the reciprocal axes of the conventional cell."], "structure": {"cell": {"a": 6.485, "c": 12.416}, "sites": [["Li", "2c", "1/3", "2/3", 0.25], ["Sr", "2b", 0, 0, 0], ["Sc", "2d", "2/3", "1/3", 0.25], ["Cl", "12i", 0.0059, 0.3655, 0.6355]], "relaxed_in": "r²SCAN+rVV10", "starting_structure": "a calculated one from the Alexandria database"}, "values": {"band_gap_eV": 5.64, "gap_type": "indirect, but nearly direct", "valence_top_at": "near k = (0.27, 0, 0)", "conduction_bottom_at": "M", "least_direct_gap_eV": 5.66, "least_direct_gap_at": "M", "band_gap_with_spin_orbit_eV": 5.63}, "ground_state": {"method": "r²SCAN+rVV10", "program": "dft", "energy_above_hull_meV_per_atom": 16, "band_gap_eV": 4.48, "magnetic_order": "none"}, "notes_on_the_results": {"notes": ["At their nearest, the two edges' k-points lie 0.25 Å⁻¹ apart.", "The gap with spin–orbit coupling is HSE06's, less the 0.01 eV that the coupling takes from the gap in r²SCAN on this structure."], "on_the_method": {"known_error": "In our tests on ten ionic halides to which it gave 4 to 6 eV, HSE06 was 1.1 to 2.6 eV narrower than the measured band gap."}}, "run_times": {"this_property": ["HSE06 single point with band energies (18 atoms, 18 k-points, bands at 5 k-points): 34 s on 16 vCPUs (Intel Xeon).", "r²SCAN single point, 2 runs (18 atoms): 12 s (32 k-points) and 16 s (108 k-points) on 4 vCPUs (Intel Xeon).", "r²SCAN single point with band energies, 3 runs (18 atoms, 32 k-points): from 8 s (bands at 24 k-points) to 18 s (bands at 57 k-points) on 16 vCPUs (Intel Xeon), summing to 37 s.", "r²SCAN+SOC single point with band energies (18 atoms, 32 k-points, with a search for the band edges over many further k-points): 23 s on 16 vCPUs (Intel Xeon).", "Together these used 27 vCPU-minutes.", "Of these, the runs added for a study of the band edges with spin–orbit coupling (methods run: r²SCAN, r²SCAN+SOC) used 18 vCPU-minutes.", "A calculation may also rest on runs that weren't added for it."]}}